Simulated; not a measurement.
{"formula": "YNi2Si2", "space_group": "I4/mmm", "property": "electron–phonon coupling and superconductivity", "method": {"name": "Harmonic phonons and their coupling to the electrons by linear response in r²SCAN, without spin–orbit coupling, and then the isotropic Eliashberg equations, with an assumed μ* of 0.13, the conventional value (arXiv:cond-mat/9604124), which we take at the phonons' root mean square energy", "program": "dft", "known_error": "In our tests on 39 superconductors it gave 0.3 to 5.5 times the measured transition temperature, and typically 1.3 times, on 20 its λ was typically 1.5 times the value inferred from experiment, and a few metals that hardly superconduct, or don't, got transitions of up to 12 K."}, "notes": ["The mesh of phonons stands for a supercell 11 Å wide. The electrons' smearing of 0.4 eV, with which the phonons were calculated, can hide a weak charge-density wave. For the sums over the Fermi surface, the phonons and their coupling were interpolated onto a much denser mesh.", "Spin fluctuations are left out, and if they are strong here they would lower the transition, or remove it.", "In our test, V and two compounds of Ni got three to five times their measured transitions, and other crystals that are rich in V, Cr or Ni may too.", "A transition temperature of zero means that none was found down to 0.1 K.", "Our own script gets the gap at 0 K, which is Δ and not 2Δ, from the isotropic transition by Mitrović's fit, the coherence length from that gap, and the penetration depth from λ and the plasma energy, as means over directions for a crystal without defects."], "caution": "Some of these results are doubtful; see the notes after them.", "structure": {"cell": {"a": 3.946, "c": 9.499}, "sites": [["Y", "2a", 0, 0, 0], ["Ni", "4d", 0, 0.5, 0.25], ["Si", "4e", 0, 0, 0.3719]], "relaxed_in": "r²SCAN", "starting_structure": "a measured one from the Crystallography Open Database"}, "values": {"electron_phonon_coupling_lambda": 0.38, "lambda_by_the_element_that_moves": {"Y": 0.08, "Ni": 0.18, "Si": 0.11}, "three_lowest_branches_share_of_lambda_percent": 36, "most_strongly_coupled_share_of_the_zone_that_gives_half_of_lambda_percent": 42, "superconducting_temperature_K": 0.26, "superconducting_temperature_at_other_mu_star_K": {"0.10": 0.67, "0.16": 0}, "superconducting_temperature_anisotropic_K": 0.32, "superconducting_temperature_by_mcmillans_formula_K": 0.3, "superconducting_temperature_by_allen_and_dynes_formula_K": 0.3, "superconducting_gap_meV": 0.039, "london_penetration_depth_nm": 46, "coherence_length_nm": 1800, "sommerfeld_coefficient_with_phonon_enhancement_mJ_per_K2_per_mol_of_formula_units": 11, "states_of_both_spins_at_fermi_level_per_eV_per_atom": 0.65, "plasma_energy_eV": 5.1, "root_mean_square_fermi_speed_1e6_m_per_s": 0.48, "coupling_weighted_logarithmic_mean_phonon_energy_meV": 21, "coupling_weighted_root_mean_square_phonon_energy_meV": 26, "lambda_times_mean_square_phonon_energy_meV2": 270, "phonon_energy_below_which_half_of_lambda_lies_meV": 19, "highest_phonon_energy_meV": 48}, "ground_state": {"method": "r²SCAN", "program": "dft", "energy_above_hull_meV_per_atom": 0, "magnetic_order": "none"}, "notes_on_the_results": {"notes": ["The density of states is averaged over much less than 0.1 eV, and a mean over that range differs from it.", "The anisotropic transition temperature is from equations that let the gap vary over the Fermi surface, and follow the density of states away from the Fermi level. At a quarter of that temperature, the middle 90% of the states at the Fermi level have gaps of 0.032 to 0.062 meV, a spread of 68% of their mean. With a transition under 1 K, that spread is unsure, and isn't among the values.", "With an eighth of the points on the mesh for the Fermi surface, λ comes out 3% lower, and the transition within 0.1 K. The full mesh's density of states is within 3% of the converged one. The phonons' own mesh wasn't refined. At q = (0.5, 0, 0.5) in the reciprocal axes of the cell that is given, where a distortion would double the primitive cell, the phonons are merely interpolated, so an instability there could be missed."]}, "run_times": {"this_property": ["r²SCAN single point, 2 runs (5 atoms): 6 s (128 k-points) and 6 s (1,200 k-points) on 4 vCPUs (AMD EPYC).", "r²SCAN relaxation (5 atoms, 512 k-points, 5 steps): 8 s on 4 vCPUs (AMD EPYC).", "r²SCAN DFPT electron–phonon coupling with its ground state, Boltzmann resistivity and Eliashberg equations (5 atoms, 432 k-points, 16-point q-mesh, 8,192-point fine k- and q-mesh): 35 min on 16 vCPUs (AMD EPYC).", "Together these used 9.5 vCPU-hours."]}}